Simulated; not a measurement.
{"formula": "K2LaYS4", "space_group": "P2/m", "property": "effective masses", "method": {"name": "r²SCAN+rVV10 without spin–orbit coupling or phonons, as the bare bands' conductivity masses, averaged over each edge's carriers at 300 K", "program": "The DFT code and BoltzTraP2 26.3.1", "known_error": "In our tests against HSE06 with spin–orbit coupling, r²SCAN's mean masses were 8% off for the electrons of 12 semiconductors and 13% off for the holes of nine, which were mostly too light."}, "notes": ["A carrier's mass is the harmonic mean over directions.", "The distance to the next band is the least at one k-point, among the states within 0.1 eV of the edge.", "Coordinates of k are in the reciprocal axes of the conventional cell.", "The remaining notes are on the crystal's structure and ground state.", "The gap in r²SCAN+rVV10 is typically 20 to 30% too narrow, by our tests."], "values": {"electron_mass_mₑ": 0.67, "electron_masses_by_direction_mₑ": {"at 6° from a": 0.59, "along b": 0.63, "at 6° from the normal to the ab plane": 0.81}, "electron_density_of_states_mass_mₑ": 0.92, "effective_density_of_conduction_states_at_300_K_per_cm3": 2.2e+19, "conduction_bottom_at": "zone-boundary point k = (0.5, 0.5, −0.5)", "distance_to_the_next_conduction_band_eV": 0.07, "hole_mass_mₑ": 1.1, "hole_masses_by_direction_mₑ": {"at 4° from a": 0.75, "along b": 0.97, "at 4° from the normal to the ab plane": 3.7}, "hole_density_of_states_mass_mₑ": 1.6, "effective_density_of_valence_states_at_300_K_per_cm3": 5e+19, "valence_top_at": "Γ", "distance_to_the_next_valence_band_eV": 0.0}, "structure": {"cell": {"a": 7.192, "b": 4.148, "c": 7.65, "beta": 108.21}, "sites": [["K", "1a", 0, 0, 0], ["K", "1e", 0.5, 0.5, 0], ["La", "1f", 0, 0.5, 0.5], ["Y", "1g", 0.5, 0, 0.5], ["S", "2m", 0.2485, 0, 0.7102], ["S", "2n", 0.2752, 0.5, 0.2941]], "relaxed_in": "r²SCAN+rVV10", "starting_structure": "a calculated one from the Alexandria database"}, "ground_state": {"method": "r²SCAN+rVV10", "program": "dft", "energy_above_hull_meV_per_atom": 11, "magnetic_order": "none"}, "run_times": {"this_property": ["r²SCAN+rVV10 single point with band energies, 5 runs (8 atoms, 48 k-points): from 9 s (bands at 283 k-points) to 24 s (bands at 320 k-points) on 16 vCPUs (Intel Xeon), summing to 65 s.", "BoltzTraP2, band interpolation and Boltzmann transport (8 atoms, 6 bands, 580 irreducible k-points): 6 s on 4 vCPUs (AMD EPYC).", "Together these used 18 vCPU-minutes."]}}